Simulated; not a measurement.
{"formula": "Sr(OH)2·H2O", "space_group": "Pmc2_1", "property": "quasiparticle band gap", "method": {"name": "G₀W₀ from r²SCAN, without phonons or spin–orbit coupling, but for the values that name the coupling", "program": "dft", "known_error": "In our tests on 11 crystals to which it gave over 7 eV, G₀W₀ from r²SCAN missed the measured band gap by 0.45 eV on average and by up to 0.9, and was too wide in all five oxides and too narrow in three of four fluorides."}, "notes": ["For the gap with spin–orbit coupling, each band edge is moved as the coupling moves it in r²SCAN.", "Excitons absorb light below this gap: by some tens of meV in a covalent semiconductor, by up to several tenths of an eV in an oxide, and by 1 to 4 eV where molecular ions or separate groups, such as NO₂⁻ or VO₄³⁻, hold them.", "The DFT code gives the quasiparticle levels, and our own scripts extrapolate them in plane waves and k-points and interpolate them onto a denser mesh of k-points.", "Coordinates of k are in the reciprocal axes of the conventional cell."], "caution": "Some of these results are doubtful; see the notes after them.", "values": {"band_gap_eV": 7.91, "gap_type": "indirect, but nearly direct", "valence_top_at": "zone-boundary point k = (0, 0.5, 0)", "conduction_bottom_at": "Γ", "least_direct_gap_eV": 7.95, "least_direct_gap_at": "Γ", "numerical_error_eV": 0.09, "quasiparticle_weight_at_valence_top": 0.8, "quasiparticle_weight_at_conduction_bottom": 0.87, "gap_between_the_same_states_in_r²SCAN_eV": 5.11, "gap_between_the_same_states_with_bare_exchange_eV": 14.9, "band_gap_with_spin_orbit_eV": 7.91, "least_direct_gap_with_spin_orbit_eV": 7.94}, "structure": {"cell": {"a": 3.646, "b": 6.117, "c": 6.578}, "sites": [["Sr", "2a", 0, 0.1317, 0], ["O", "2a", 0, 0.2837, 0.3767], ["O", "2b", 0.5, 0.0632, 0.7162], ["O", "2b", 0.5, 0.4426, 0.011], ["H", "2b", 0.5, 0.2029, 0.648], ["H", "2b", 0.5, 0.4696, 0.1556], ["H", "4c", 0.2091, 0.3766, 0.4245]], "relaxed_in": "r²SCAN+rVV10", "starting_structure": "a calculated one from the Materials Project"}, "ground_state": {"method": "r²SCAN+rVV10", "program": "dft", "energy_above_hull_meV_per_atom": 0, "band_gap_eV": 5.01, "magnetic_order": "none"}, "notes_on_the_results": {"notes": ["G₀W₀ starts from r²SCAN without rVV10, whose gap on this structure is 5.11 eV.", "Other k-points, in another valley or along a flat band, lie so near an edge in energy that whether the gap is direct is too close to tell. Taken at face value, the valence band is 0.03 eV lower at Γ than at the zone-boundary point k = (0, 0.5, 0).", "On 40 k-points, with the screening and the empty bands cut off at 100 eV, G₀W₀'s gap is an unconverged 7.33 eV. Extrapolating the mesh, from 16 and 40 points, changes that by −0.01 eV. Extrapolating the basis, by runs with harder PAW files and cutoffs of up to 260 eV on a coarser mesh, and by a remainder that is fitted to higher cutoffs in small cells, changes it by +0.59 eV. The numerical error is about ±0.09 eV, mostly from the basis.", "Leaving out phonons usually makes so wide a gap wider than the real one, but G₀W₀ itself can fall short here, and the two errors then partly cancel: against measured gaps with the phonons' narrowing removed, G₀W₀ from r²SCAN was 0.3 eV too narrow in MgO and 0.9 in LiF.", "Spin–orbit coupling changes r²SCAN's gap by under 0.02 eV.", "The remaining notes are on the crystal's structure and ground state.", "Learned potentials relaxed some other structures of this formula and put them higher, and DFT didn't calculate them, so one may still be lower."]}, "run_times": {"this_property": ["G₀W₀@r²SCAN quasiparticle energies with their ground state, 6 runs (16 atoms): from 10 s (4 k-points, 365 bands, 100 eV screening cutoff) to 1.7 min (4 k-points, 1,429 bands, 260 eV screening cutoff) on 4 vCPUs (Intel Xeon), summing to 4.2 min.", "r²SCAN+rVV10 single point with band energies (16 atoms, 60 k-points, bands at 13 k-points): 12 s on 4 vCPUs (Intel Xeon).", "r²SCAN single point, 2 runs (16 atoms): 5 s (60 k-points) and 10 s (240 k-points) on 4 vCPUs (AMD EPYC).", "r²SCAN single point with band energies (16 atoms, 60 k-points, bands at 102 k-points): 7 s on 16 vCPUs (AMD EPYC).", "r²SCAN single point with band energies (16 atoms, 60 k-points, bands at 15 k-points): 5 s on 4 vCPUs (AMD EPYC).", "r²SCAN+SOC single point with band energies (16 atoms, 60 k-points, with a search for the band edges over many further k-points): 6 s on 16 vCPUs (AMD EPYC).", "Together these used 22 vCPU-minutes."]}}